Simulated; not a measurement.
{"formula": "BaAl2", "space_group": "Fd-3m", "property": "optical response and colour of a metal", "method": {"name": "r²SCAN", "program": "dft", "known_error": "In our tests on 21 metals, its reflectance near 633 nm missed the measured one by 4 percentage points in the median, but by 19 to 28 in copper, TiN and AuAl₂, and in an earlier test by 38 in VN."}, "notes": ["The spectrum is that of independent particles, without local fields or spin–orbit coupling. The free electrons' damping isn't calculated, but taken as 0.1 eV. The transitions between bands are smeared by 0.1 eV, and their lifetimes, which would smooth peaks and dips, are left out.", "A reflectance is a flat surface's at normal incidence, and the colour is that of its mirror reflection in daylight. They and ε are means over polarisations. The film is free-standing and has that mean ε, and the sunlight is AM1.5G. The sphere is far smaller than the wavelength, and a value for a range is a mean over photon energy.", "The lowest plasmon is taken as the first energy at which ε₁ rises through zero with an ε₂ under 2, or under 5 if that zero is sharp. The strongest peak of energy loss can lie far higher. Over 8 eV ε₁ often grazes zero, so the plasmon can be many eV wide, and another zero could have counted. Its energy hasn't been tested against measurement.", "The remaining notes are on the crystal's structure and ground state.", "A real form can lie above another if it is made at high pressure or temperature. DFT can also misrank two forms, as r²SCAN puts rutile above anatase, and hcp Co above bcc."], "caution": "The crystal's structure or ground state is in some doubt; see the notes after the results.", "structure": {"origin_choice": 2, "cell": {"a": 8.505}, "sites": [["Ba", "8a", 0.125, 0.125, 0.125], ["Al", "16d", 0.5, 0.5, 0.5]], "relaxed_in": "r²SCAN", "starting_structure": "a calculated one from the Materials Project"}, "values": {"unscreened_plasma_energy_of_free_electrons_eV": 4.88, "lowest_plasmon_eV": 11.13, "interband_onset_eV": null, "reflectance_percent": {"450 nm": 60, "550 nm": 56, "633 nm": 62, "650 nm": 64}, "permittivity_at_633_nm": {"ε1": -8.0, "ε2": 17}, "interband_ε2": {"0.5 eV": 39, "0.75 eV": 48, "1 eV": 35, "1.25 eV": 29, "1.5 eV": 30, "2 eV": 16, "3 eV": 11, "5 eV": 4.7}, "plasmonic_quality_−ε1/ε2_at_633_nm": 0.46, "colour_CIELAB": {"L*": 80, "a*": 3, "b*": -2, "C*": 3}, "sunlight_absorbed_by_an_opaque_piece_percent": 36, "daylight_through_a_10_nm_film_percent": 24, "absorption_of_a_small_sphere_in_water_um2_per_um3": {"400 to 700 nm": 17, "700 to 1350 nm": 4.6}, "mean_interband_ε2_from_800_to_2500_nm": 36}, "ground_state": {"method": "r²SCAN", "program": "dft", "energy_above_hull_meV_per_atom": 59, "magnetic_order": "none"}, "notes_on_the_results": {"notes": ["With the transitions between bands, the lowest plasmon lies at 11.13 eV, where the mean ε₁ rises through zero and ε₂, with the free electrons' part, is 0.29.", "Up to 8 eV, the mean ε₂ of the transitions between bands has a local peak of 48 at 0.8 eV. It is already over 1 at 0.3 eV, the lowest energy that is looked at, so no onset is given. A clear window, in which it stays under 1 just above the plasmon, is looked for only where the plasmon lies under 5 eV.", "The absorption of a small sphere of it in water has no strong, clear peak between 0.5 and 5 eV, but rises to 104 μm² per μm³ by 5 eV. The sphere's plasmon needs ε₁ near −3.5 and a small ε₂.", "The remaining notes are on the crystal's structure and ground state.", "Another structure of this formula, one built by analogy with a form of SrAl₂, in space group P4/nmm, lies 54 meV per atom below the crystal."]}, "run_times": {"this_property": ["r²SCAN single point with independent-particle optics (6 atoms, 7×7×7 k-mesh, 53 empty bands): 58 s on 4 vCPUs (AMD EPYC)."]}}